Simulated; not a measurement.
{"formula": "La2Au4InSi3", "space_group": "P-4m2", "property": "electric field gradients and quadrupole couplings", "method": {"name": "r²SCAN", "program": "dft", "known_error": "These runs use's own PAW data, which differ from the ground state's."}, "notes": ["The gradients are for atoms at rest. Vzz is the tensor's principal value of largest size. A coupling is the size of eQVzz/h, for the isotope's tabulated quadrupole moment Q (Stone, IAEA, INDC(NDS)-0833, 2021). A site's number counts its element's sites in the structure's order.", "Spin–orbit coupling is left out, which can move the gradients at and beside Au and In. In our tests it moved some heavy elements' by next to nothing, and Bi's in Bi₂Se₃ by over half."], "caution": "Some of these results are doubtful; see the notes after them.", "structure": {"cell": {"a": 4.364, "c": 10.883}, "sites": [["La", "2g", 0, 0.5, 0.235], ["Au", "1a", 0, 0, 0], ["Au", "1b", 0.5, 0.5, 0], ["Au", "2g", 0, 0.5, 0.6491], ["In", "1c", 0.5, 0.5, 0.5], ["Si", "1d", 0, 0, 0.5], ["Si", "2g", 0, 0.5, 0.8731]], "relaxed_in": "r²SCAN", "starting_structure": "a calculated one from the Alexandria database"}, "values": {"sites": {"La": {"Vzz_1e21_V_per_m2": 6.14, "asymmetry": 0.55, "isotope": "139La", "quadrupole_coupling_size_MHz": 30.6, "highest_NQR_line_MHz": 6.34}, "Au1": {"Vzz_1e21_V_per_m2": -17.1, "asymmetry": 0.0, "Vzz_axis": "along c", "isotope": "197Au", "quadrupole_coupling_size_MHz": 227, "highest_NQR_line_MHz": 113}, "Au2": {"Vzz_1e21_V_per_m2": -16.1, "asymmetry": 0.0, "Vzz_axis": "along c", "isotope": "197Au", "quadrupole_coupling_size_MHz": 213, "highest_NQR_line_MHz": 107}, "Au3": {"Vzz_1e21_V_per_m2": -10.9, "asymmetry": 0.56, "Vzz_axis": "along c (towards a neighbouring Si)", "isotope": "197Au", "quadrupole_coupling_size_MHz": 144, "highest_NQR_line_MHz": 75.8}, "In": {"Vzz_1e21_V_per_m2": -12.5, "asymmetry": 0.0, "isotope": "115In", "quadrupole_coupling_size_MHz": 233, "highest_NQR_line_MHz": 38.8}, "Si1": {"Vzz_1e21_V_per_m2": -2.77, "asymmetry": 0.0}, "Si2": {"Vzz_1e21_V_per_m2": -0.34, "asymmetry": 0.84}}}, "ground_state": {"method": "r²SCAN", "program": "dft", "energy_above_hull_meV_per_atom": 24, "magnetic_order": "none"}, "notes_on_the_results": {"notes": ["By Löwdin's projections in the DFT code, Au1's d orbitals hold 9.56 electrons, and dxy + dx²−y² − (dxz + dyz)/2 − dz² is +0.04, with z along the axis of Vzz; Au2's d orbitals hold 9.56 electrons, and dxy + dx²−y² − (dxz + dyz)/2 − dz² is +0.03, with z along the axis of Vzz; Au3's d orbitals hold 9.54 electrons, and dxy + dx²−y² − (dxz + dyz)/2 − dz² is +0.03, with z along the axis of Vzz. These counts move charge from anions to cations, so they compare only between sites with like neighbours, and to about 0.03 electron. A positive imbalance makes Vzz more positive, but uneven p orbitals, which aren't counted, often outweigh it.", "The gradient at Au1, Au2 and Au3 is less sure than the known error says. Those of linear gold(I) were 11 to 38% too small, and those of square-planar gold(III) up to 1.9 mm/s off, most of all where the measured one is near zero.", "At La, In, Si1 and Si2, a coarser mesh of k-points may change the gradient by up to a quarter, or by 0.04 × 10²¹ V/m² where it is small.", "Where the asymmetry is near 1, Vzz's sign and axis say little."]}, "run_times": {"this_property": ["r²SCAN single point with electric field gradients (10 atoms, 1,960 k-points): 4.7 min on 4 vCPUs (Intel Xeon).", "r²SCAN single point with electric field gradients on a coarser k-mesh as a check (10 atoms, 968 k-points): 89 s on 4 vCPUs (Intel Xeon).", "r²SCAN single point (10 atoms, 432 k-points): 42 s on 4 vCPUs (AMD EPYC).", "Together these used 27 vCPU-minutes."]}}